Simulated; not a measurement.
{"material": "amorphous SiO₂/largely crystalline HfO₂ with an oxide layer of 50% Al and 50% Ta", "family": "dipole layers between amorphous silica and largely crystalline hafnia", "design": {"dopant": "Ta", "codopant": "Al", "share": 50}, "added_cations_1e14_per_cm2": {"Al": 3.63, "Ta": 3.63}, "method": "Learned potentials made this structure. NEP89 quenched the two films, and PET-MAD relaxed them, and then, with every mass set to 25 u, melted the middle of the stack at 5000 K, held it at 3200 K for 4.5 ps, cooled it to 1400 K in 9 ps and then to 100 K, and relaxed it. r²SCAN at 500 eV (PAW, Γ point, dipole correction) then relaxed it for up to 12 steps, towards 0.12 eV/Å. Atoms tagged 0 stayed where the potentials put them, and those tagged 2 moved as one body. The undoped stacks' and crystalline oxides' values were calculated beforehand in the DFT code, with the same PAW files. A threshold shift is the vacuum step of a blank, which is the same stack with a layer of HfO₂, less this stack's.", "check_against_measurements": "This method missed its check: for six elements, differences between mean shifts were 0.32 V off, where 0.25 was allowed and predicting no change gives 0.44. That supports a large change's direction, and not its size. The other quantities are unchecked. Measured with Al alone, in other stacks: +40 mV for each 10¹⁴/cm² (Suarez-Segovia et al., IEEE Electron Device Letters), and +0.12 V for 0.56 nm of its oxide (Zheng et al., IEEE Transactions on Electron Devices, 2022).", "limits": "There is no silicon channel, gate metal or fixed charge, and the layer was put at the interface by hand. The potentials have no explicit long-range electrostatics. PET-MAD's energies favour large dipoles more than r²SCAN's do, so it probably exaggerates differences between layers. The slab's free faces can set its gap. The melt's height is fixed by an assumed volume for each oxide, which the added thickness mostly repeats.", "note": "This is one small glass. Its step scatters from glass to glass by 0.6 to 1.2 V, depending on the layer, so only the mean of many is a prediction. A state's shares are as the DFT code divides it among the atoms, and another division would give other shares.", "zero_of_the_shifts": "The blank only adds HfO₂ to HfO₂, which should shift nothing, yet its vacuum step lies 0.26 ± 0.05 V from that of the stack with no layer, for an unknown cause. So the zero of these shifts is unsure by about that much, and those from the blank were mostly more negative than the measured ones.", "threshold_shift_of_all_cells_V": {"mean": 0.101, "standard_error": 0.066, "cells": 125, "mean_from_the_stack_with_no_layer": 0.368}, "r2SCAN": {"vacuum_step_hafnia_less_silica_eV": -1.275, "slab_gap_eV": 3.765, "highest_filled_state_shares": {"Si": 0.0, "O": 0.95, "Hf": 0.03, "Al": 0.01, "Ta": 0.01}, "lowest_empty_state_shares": {"Si": 0.46, "O": 0.53, "Hf": 0.0, "Al": 0.0, "Ta": 0.0}, "threshold_shift_V": 0.313, "largest_force_left_eV_per_angstrom": 0.119, "dopants": {"Al": {"effective_coordination_number": 4.33, "oxygen_bond_angstrom": 1.806, "share_of_its_oxygens_on_Si": 0.38, "share_of_its_oxygens_on_Hf": 0.56}, "Ta": {"effective_coordination_number": 5.03, "oxygen_bond_angstrom": 1.956, "share_of_its_oxygens_on_Si": 0.19, "share_of_its_oxygens_on_Hf": 0.71}}, "Si_O_Si_bridges": 41, "oxygens_on_one_Si": 13, "O_O_bonds": 0}, "structure_from_the_learned_potentials": {"cell_angstrom": [10.5, 10.5, 29.0], "elements": "Si O Si O O Si Si O Si O O O O Si O Si O O O O Si O Si O O Si Si Si O O O O Si O O Si O O O Si O O O Si O Si O O O O O O O Si Si O O O O O O O Si Si Si O Si O O Si O O Hf Hf Hf Hf Hf O O O Hf Hf O Hf Hf O O O O O O Hf O O O O O O Hf Hf O Hf O O O O O O Hf O O O Hf O Hf O Hf Hf O O O O O Hf O Hf O O O O O Hf Hf O Hf Hf O O O O O O O O Al O O Ta O Ta Al Al O O O O O O O Al O O O O Ta Ta O O", "tags": "111100101001000000000101111000010101001010100010101100110001111111110011222122222111221121121212111112121112121222121121221212121221122121112122111111111111111111111111", "positions_angstrom": [[6.803, 4.743, 8.947], [3.637, 3.901, 11.628], [0.759, 2.578, 13.9], [10.035, 7.338, 15.522], [0.617, 8.298, 5.696], [5.634, 7.336, 8.377], [3.864, 3.91, 10.066], [6.863, 6.361, 8.827], [8.452, 9.683, 11.371], [8.092, 10.269, 7.773], [0.619, 5.64, 5.832], [5.013, 8.05, 9.698], [3.835, 1.949, 5.206], [0.667, 4.243, 6.662], [4.625, 6.351, 7.551], [8.202, 0.136, 6.178], [4.425, 3.103, 7.448], [7.179, 9.641, 5.366], [0.771, 4.534, 8.261], [8.822, 2.155, 8.407], [4.677, 1.736, 8.286], [5.351, 4.354, 9.538], [8.435, 2.931, 7.04], [2.794, 9.253, 9.706], [6.566, 5.03, 12.323], [3.73, 7.402, 13.457], [0.662, 0.36, 11.851], [1.352, 7.004, 6.292], [7.817, 1.752, 6.055], [5.42, 7.312, 5.205], [9.778, 3.491, 6.34], [9.614, 0.026, 12.145], [3.579, 0.453, 5.849], [8.467, 3.226, 12.221], [2.006, 3.444, 6.23], [4.067, 8.759, 10.828], [9.753, 10.49, 5.698], [1.272, 7.04, 7.926], [4.722, 9.896, 11.76], [5.799, 8.831, 5.771], [0.774, 0.492, 10.162], [2.869, 7.014, 5.744], [1.039, 1.749, 12.542], [7.788, 0.97, 8.821], [6.238, 1.427, 8.61], [0.658, 9.84, 6.194], [7.872, 4.289, 10.036], [2.009, 0.063, 5.64], [0.549, 6.414, 10.274], [0.725, 9.852, 7.803], [7.949, 0.272, 10.25], [7.105, 1.208, 13.361], [3.978, 0.544, 7.427], [3.627, 3.347, 6.052], [9.966, 7.042, 11.353], [7.273, 9.292, 12.379], [5.976, 8.555, 7.364], [4.214, 4.76, 5.453], [7.401, 4.099, 7.563], [4.0, 5.791, 13.676], [9.019, 0.512, 16.436], [3.814, 2.272, 9.594], [7.959, 4.627, 11.6], [1.408, 5.792, 9.063], [8.06, 2.488, 13.599], [2.447, 7.842, 14.266], [1.484, 9.962, 9.216], [8.951, 5.862, 11.758], [4.566, 9.791, 5.288], [4.319, 6.324, 5.948], [1.188, 2.086, 15.383], [2.832, 5.102, 9.486], [6.883, 4.413, 22.263], [9.471, 2.66, 23.362], [4.22, 9.662, 23.355], [10.364, 2.969, 19.698], [9.473, 9.659, 23.359], [8.324, 0.913, 23.787], [5.474, 6.16, 21.779], [2.752, 6.162, 21.974], [1.637, 4.413, 22.266], [5.932, 8.071, 16.13], [3.855, 5.779, 18.64], [10.02, 2.441, 16.476], [9.47, 6.158, 23.361], [5.514, 4.415, 23.738], [9.486, 7.894, 20.085], [1.407, 4.432, 20.098], [0.264, 7.914, 23.728], [9.139, 6.461, 18.12], [6.477, 6.783, 17.928], [1.637, 7.913, 22.258], [3.624, 2.918, 19.168], [8.322, 4.413, 23.79], [4.466, 3.392, 14.256], [0.263, 4.408, 23.736], [8.81, 10.01, 18.964], [3.09, 9.612, 18.765], [8.708, 6.108, 16.225], [5.56, 6.105, 19.591], [3.278, 1.152, 17.155], [6.886, 7.907, 22.26], [4.187, 7.749, 19.884], [2.75, 2.664, 21.978], [6.618, 1.234, 19.854], [1.253, 0.916, 19.868], [0.287, 9.701, 14.653], [0.225, 2.655, 21.78], [7.969, 8.103, 18.719], [8.004, 6.158, 21.968], [9.34, 4.561, 19.941], [5.471, 2.67, 21.779], [6.887, 0.912, 22.26], [2.75, 9.663, 21.967], [0.203, 9.524, 19.617], [5.513, 0.914, 23.727], [7.476, 0.868, 18.006], [5.014, 9.608, 19.714], [8.324, 7.905, 23.787], [9.4, 4.286, 16.214], [7.999, 2.664, 21.973], [3.073, 7.916, 23.785], [8.082, 8.355, 16.641], [4.22, 2.664, 23.364], [1.476, 7.901, 20.051], [1.634, 0.912, 22.26], [4.036, 7.873, 16.933], [3.073, 0.911, 23.786], [6.636, 7.925, 20.217], [0.222, 9.664, 21.774], [5.514, 7.913, 23.731], [2.592, 4.258, 18.137], [5.902, 4.842, 14.13], [3.073, 4.416, 23.795], [4.222, 6.163, 23.364], [0.034, 6.153, 19.622], [5.473, 9.658, 21.772], [4.191, 0.876, 20.126], [7.261, 3.488, 14.59], [8.988, 2.21, 18.373], [0.229, 6.158, 21.781], [9.589, 2.354, 14.259], [0.264, 0.907, 23.734], [7.996, 9.66, 21.978], [3.184, 4.201, 13.262], [1.504, 6.246, 18.068], [6.26, 9.568, 18.091], [4.376, 2.04, 15.956], [1.501, 3.977, 13.632], [9.878, 9.19, 16.139], [2.891, 1.02, 18.904], [1.112, 8.606, 13.517], [6.082, 4.216, 20.0], [1.656, 9.701, 12.251], [0.138, 7.469, 12.703], [4.553, 0.781, 14.467], [3.606, 3.741, 16.554], [0.548, 9.099, 17.63], [6.002, 1.852, 16.918], [5.2, 2.516, 19.997], [6.764, 6.289, 15.333], [5.042, 8.187, 14.066], [3.552, 7.592, 11.826], [0.889, 3.068, 17.921], [2.901, 7.626, 18.412], [5.867, 10.189, 13.496], [6.541, 9.712, 15.185], [9.179, 8.354, 10.694]]}, "structure_after_r2SCAN": {"cell_angstrom": [10.5, 10.5, 29.0], "elements": "Si O Si O O Si Si O Si O O O O Si O Si O O O O Si O Si O O Si Si Si O O O O Si O O Si O O O Si O O O Si O Si O O O O O O O Si Si O O O O O O O Si Si Si O Si O O Si O O Hf Hf Hf Hf Hf O O O Hf Hf O Hf Hf O O O O O O Hf O O O O O O Hf Hf O Hf O O O O O O Hf O O O Hf O Hf O Hf Hf O O O O O Hf O Hf O O O O O Hf Hf O Hf Hf O O O O O O O O Al O O Ta O Ta Al Al O O O O O O O Al O O O O Ta Ta O O", "tags": "111100101001000000000101111000010101001010100010101100110001111111110011222122222111221121121212111112121112121222121121221212121221122121112122111111111111111111111111", "positions_angstrom": [[6.832, 4.748, 8.944], [3.656, 3.938, 11.584], [0.877, 2.558, 13.819], [10.222, 7.252, 15.394], [0.617, 8.298, 5.696], [5.634, 7.336, 8.377], [3.898, 3.91, 10.031], [6.863, 6.361, 8.827], [8.586, 9.662, 11.306], [8.092, 10.269, 7.773], [0.619, 5.64, 5.832], [5.055, 8.04, 9.697], [3.835, 1.949, 5.206], [0.667, 4.243, 6.662], [4.625, 6.351, 7.551], [8.202, 0.136, 6.178], [4.425, 3.103, 7.448], [7.179, 9.641, 5.366], [0.771, 4.534, 8.261], [8.822, 2.155, 8.407], [4.677, 1.736, 8.286], [5.398, 4.323, 9.532], [8.435, 2.931, 7.04], [2.834, 9.208, 9.695], [6.659, 5.021, 12.272], [3.864, 7.361, 13.428], [0.782, 0.364, 11.793], [1.352, 7.004, 6.292], [7.817, 1.752, 6.055], [5.42, 7.312, 5.205], [9.778, 3.491, 6.34], [9.743, -0.001, 12.091], [3.579, 0.453, 5.849], [8.59, 3.246, 12.158], [2.006, 3.444, 6.23], [4.116, 8.746, 10.817], [9.753, 10.49, 5.698], [1.272, 7.04, 7.926], [4.839, 9.867, 11.715], [5.799, 8.831, 5.771], [0.869, 0.497, 10.12], [2.869, 7.014, 5.744], [1.144, 1.777, 12.438], [7.788, 0.97, 8.821], [6.238, 1.427, 8.61], [0.658, 9.84, 6.194], [7.948, 4.319, 9.995], [2.009, 0.063, 5.64], [0.652, 6.375, 10.279], [0.725, 9.852, 7.803], [8.007, 0.263, 10.24], [7.265, 1.159, 13.248], [3.978, 0.544, 7.427], [3.627, 3.347, 6.052], [10.079, 7.046, 11.317], [7.431, 9.206, 12.314], [5.976, 8.555, 7.364], [4.214, 4.76, 5.453], [7.401, 4.099, 7.563], [4.111, 5.752, 13.672], [9.174, 0.4, 16.325], [3.824, 2.268, 9.592], [8.062, 4.646, 11.553], [1.457, 5.777, 9.035], [8.187, 2.457, 13.509], [2.604, 7.857, 14.24], [1.537, 9.932, 9.185], [9.033, 5.896, 11.732], [4.566, 9.791, 5.288], [4.319, 6.324, 5.948], [1.329, 1.99, 15.263], [2.892, 5.087, 9.398], [7.074, 4.244, 22.114], [9.661, 2.49, 23.212], [4.41, 9.493, 23.205], [10.541, 2.822, 19.566], [9.663, 9.49, 23.21], [8.514, 0.744, 23.638], [5.664, 5.991, 21.629], [2.943, 5.993, 21.825], [1.827, 4.244, 22.116], [6.133, 7.984, 16.016], [4.039, 5.624, 18.501], [10.167, 2.344, 16.374], [9.66, 5.989, 23.212], [5.705, 4.246, 23.589], [9.682, 7.744, 19.965], [1.598, 4.276, 19.955], [0.454, 7.746, 23.578], [9.341, 6.339, 17.984], [6.683, 6.632, 17.791], [1.827, 7.744, 22.108], [3.806, 2.767, 19.035], [8.513, 4.244, 23.64], [4.584, 3.304, 14.14], [0.454, 4.239, 23.586], [9.015, 9.866, 18.826], [3.293, 9.46, 18.623], [8.885, 6.019, 16.092], [5.747, 5.943, 19.434], [3.441, 1.033, 17.016], [7.076, 7.738, 22.11], [4.377, 7.59, 19.744], [2.94, 2.496, 21.828], [6.81, 1.059, 19.725], [1.448, 0.758, 19.726], [0.445, 9.676, 14.573], [0.416, 2.486, 21.63], [8.17, 7.958, 18.605], [8.195, 5.989, 21.818], [9.537, 4.42, 19.804], [5.661, 2.502, 21.629], [7.077, 0.743, 22.11], [2.94, 9.494, 21.817], [0.396, 9.374, 19.478], [5.703, 0.745, 23.577], [7.655, 0.724, 17.863], [5.196, 9.452, 19.57], [8.514, 7.736, 23.638], [9.568, 4.195, 16.115], [8.189, 2.495, 21.824], [3.264, 7.747, 23.635], [8.264, 8.234, 16.526], [4.411, 2.495, 23.215], [1.671, 7.742, 19.904], [1.824, 0.743, 22.111], [4.239, 7.722, 16.799], [3.264, 0.742, 23.636], [6.823, 7.76, 20.074], [0.412, 9.494, 21.625], [5.704, 7.744, 23.581], [2.765, 4.111, 18.012], [6.007, 4.784, 14.066], [3.263, 4.247, 23.646], [4.412, 5.994, 23.214], [0.23, 6.006, 19.476], [5.663, 9.489, 21.622], [4.38, 0.721, 19.986], [7.374, 3.436, 14.512], [9.144, 2.086, 18.255], [0.419, 5.989, 21.631], [9.711, 2.314, 14.168], [0.454, 0.738, 23.584], [8.187, 9.491, 21.828], [3.284, 4.175, 13.237], [1.698, 6.089, 17.922], [6.449, 9.417, 17.954], [4.549, 1.941, 15.844], [1.601, 3.976, 13.618], [10.06, 9.086, 16.034], [3.081, 0.868, 18.766], [1.284, 8.603, 13.446], [6.258, 4.051, 19.848], [1.803, 9.731, 12.204], [0.283, 7.488, 12.643], [4.726, 0.697, 14.363], [3.82, 3.649, 16.441], [0.758, 8.964, 17.5], [6.169, 1.737, 16.81], [5.384, 2.353, 19.85], [6.95, 6.219, 15.2], [5.213, 8.124, 13.976], [3.63, 7.563, 11.811], [1.059, 2.923, 17.791], [3.098, 7.471, 18.265], [6.04, 10.119, 13.408], [6.734, 9.649, 15.097], [9.336, 8.358, 10.61]]}, "run_times": ["melt and quench of 2 cells with the learned potential PET-MAD, 64 runs (168 atoms): 2,241 to 5,120 s each on 4 vCPUs (AMD EPYC, Intel Xeon).", "r²SCAN relaxation, 128 runs (168 atoms): 85 to 1,260 s each on 16 vCPUs (AMD EPYC, Intel Xeon).", "HSE06 single point, 3 runs (168 atoms): 426 to 1,190 s each on 16 vCPUs (AMD EPYC, Intel Xeon)."]}